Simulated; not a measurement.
{"subject": "Segregation of W in place of Cu to the coincidence interface of Al-terminated θ-CuAl2(001) with Ta-terminated WC-type TaN(0001)", "series": ["Guests in place of Cu at the coincidence interface of Al-terminated θ-CuAl2(001) with Ta-terminated WC-type TaN(0001), in which the guest changes", "W in place of Cu at the interfaces of CuAl2 (θ phase), in which the other material or the faces that meet changes"], "method": "Plane-wave PAW r²SCAN, at a cutoff of 510 eV, with no spin–orbit coupling, zero-point energy or entropy. The periodic cell has 198 sites and one guest for every 1.08 nm² of the interface, 8.5 Å from its images. Its size is fixed, and its second interface, whose atoms are held, is 13.0 Å away across the CuAl2. The learned potential PET-MAD proposed forms at the interface from 41 starts. r²SCAN relaxed 6 of those forms, mostly the likeliest to be lowest. The perfect crystal, in a cell of 96 sites, was searched likewise. Throughout, the perfect crystal included, the guest replaces one Cu atom. It may prefer another sort of site, which isn't compared here. A guest beside a vacancy wasn't tried, and a large one may lie lower there. Nor was it tried on the sites of the TaN or inside that, where it may lie lower. Relaxations ran to 0.015 eV/Å, looser than the program's default, on 4 k-points with a Gaussian smearing of 0.25 eV. Each energy is a single point on 22 k-points, at a smearing of 0.15 eV, with a search for lower electronic states, extrapolated to no smearing. In those the program solves a few k-points and interpolates to the rest, which isn't its default, and the search's trials take a coarser mesh. The other cells' meshes are about as dense. The other methods are such single points on r²SCAN's lowest structures, scaled to their own volume of CuAl2: PBEsol (480 eV, lengths × 1.0011) and RPBE (480 eV, lengths × 1.0199). Neighbours are an element's atoms up to 1.25 times as far as its nearest. A Bader charge is left out where the program warned that the basins are ill-defined. A segregation energy is a form's energy less that of the guest's lowest form in the perfect crystal, so a negative one means that the interface binds it. Whether the guest would dissolve or precipitate isn't tested.", "known_errors": "In our tests on 6 cases at interfaces, twice the area moved the lowest segregation energy by 0.04 eV on average (8% of the mean size, and at most 0.11 eV), and the change in the work of separation by 0.07 eV on average (8% of the mean size, and at most 0.18 eV). Harder searches on other potentials found a form over 0.05 eV lower, in the bulk or at the interface, in none of 20 random cases, and on the faces in 4 of 20. None of those tests had a compound wire or SiO2. ", "lab_check": "Too few measurements could be compared to pass or fail our segregation energies at interfaces. Against the only one, a loosely measured enthalpy at Al's interface with Al₂O₃, r²SCAN bound the guest too weakly, by 57% of the measured size.", "clean_interface": {"method": "r²SCAN", "surface_cells_of_wire_and_partner": [3, 15], "angle_between_their_shortest_lattice_vectors_deg": 15.0, "wire_strain_percent": 0, "partner_principal_strains_percent": [0.1, -3.7], "wire_thickness_A": 13.0, "partner_thickness_A": 11.0, "wire_atoms_in_a_full_layer": 18, "wire_atoms_added_at_the_interface": 3, "wires_outer_layers": [{"atoms": 15, "spacing_from_the_partners_first_layer_A": 2.29}], "pairs_across_the_interface": {"Al-N": {"shortest_A": 3.65}, "Al-Ta": {"shortest_A": 2.73, "within_3.49_A": {"pairs_per_nm2": 41.7, "mean_A": 2.83}}, "Cu-Ta": {"shortest_A": 4.0}}, "work_of_separation_J_m2": 4.26, "parted_face": "The faces keep the interface's own arrangement or number of atoms, so they aren't both perfect.", "work_of_adhesion_against_a_perfect_face_J_m2": 3.75, "work_of_parting_one_layer_within_the_wire_J_m2": 2.36, "found_by": "learned potentials' searches over translations and the number of the wire's formula units, with the lowest forms relaxed in r²SCAN. The orientation and termination were chosen, and the interface was kept sharp.", "antisites": "Unlike atoms of the wire have changed places beside the clean interface, so some may lie on the other element's sites. Sites here are named by their atoms in the clean cell. So a guest or vacancy in such an atom's place is really on the other sublattice, and its binding includes that antisite's removal, while the other element in its place restores the crystal's order."}, "in_the_perfect_crystal": [{"form": "in place of Cu", "r²SCAN": {"site_without_the_guest": {"neighbours": "2 Cu at a mean 2.40 Å and 8 Al at a mean 2.56 Å", "Voronoi_volume_A3": 12.1}, "guest_to_neighbours_A": {"Cu": [2.46, 2.47], "Al": [2.61, 2.61, 2.61, 2.61, 2.61, 2.61, 2.62, 2.62]}, "guest_Voronoi_volume_A3": 13.0, "largest_move_of_the_host_A": 0.07, "guest_Bader_charge_e": -3.6}}], "at_the_interface": [{"form": "in place of Cu, 3.1 Å from the plane", "such_places_per_nm2": 0.93, "r²SCAN": {"site_without_the_guest": {"neighbours": "6 Al at a mean 2.58 Å and 3 Cu at a mean 2.49 Å", "Voronoi_volume_A3": 13.3}, "guest_off_that_site_A": 0.45, "guest_to_neighbours_A": {"Al": [2.57, 2.59, 2.59, 2.64, 2.68, 2.7, 2.84], "Cu": [2.6, 2.67, 2.77, 2.93]}, "guest_Voronoi_volume_A3": 14.1, "largest_move_of_the_host_A": 0.83, "guest_Bader_charge_e": -2.6, "segregation_energy_eV": -1.38}}, {"form": "in place of Cu, 3.4 Å from the plane (the roomiest site)", "such_places_per_nm2": 0.93, "r²SCAN": {"site_without_the_guest": {"neighbours": "7 Al at a mean 2.68 Å and 3 Cu at a mean 2.71 Å", "Voronoi_volume_A3": 14.5}, "guest_to_neighbours_A": {"Al": [2.54, 2.55, 2.6, 2.71, 2.71, 2.75, 2.83, 2.9], "Cu": [2.63, 2.66, 2.98]}, "guest_Voronoi_volume_A3": 14.7, "largest_move_of_the_host_A": 0.22, "guest_Bader_charge_e": -2.81, "segregation_energy_eV": -0.97}}, {"form": "in place of Cu, 2.9 Å from the plane", "such_places_per_nm2": 0.93, "r²SCAN": {"site_without_the_guest": {"neighbours": "1 Cu at a mean 2.37 Å and 8 Al at a mean 2.54 Å", "Voronoi_volume_A3": 12.7}, "guest_off_that_site_A": 0.35, "guest_to_neighbours_A": {"Al": [2.5, 2.52, 2.57, 2.57, 2.58, 2.59, 2.66, 2.75], "Cu": [2.53]}, "guest_Voronoi_volume_A3": 13.6, "largest_move_of_the_host_A": 0.39, "segregation_energy_eV": -0.57}}, {"form": "off its site, 3.4 Å from the plane, with one Cu site left empty 2.3 Å away", "such_places_per_nm2": 0.93, "r²SCAN": {"site_without_the_guest": {"neighbours": "7 Al at a mean 2.46 Å and 1 Cu at a mean 2.44 Å", "Voronoi_volume_A3": 12.9}, "guest_off_that_site_A": 2.32, "guest_to_neighbours_A": {"Al": [2.52, 2.61, 2.63, 2.67, 2.7, 2.82, 2.9, 3.01], "Cu": [2.84, 2.85, 2.88]}, "guest_Voronoi_volume_A3": 15.6, "largest_move_of_the_host_A": 1.35, "guest_Bader_charge_e": -2.5, "segregation_energy_eV": -0.27}}, {"form": "in place of Cu, 2.7 Å from the plane (the tightest site)", "such_places_per_nm2": 0.93, "r²SCAN": {"site_without_the_guest": {"neighbours": "2 Cu at a mean 2.43 Å and 7 Al at a mean 2.50 Å", "Voronoi_volume_A3": 12.4}, "guest_off_that_site_A": 0.68, "guest_to_neighbours_A": {"Al": [2.44, 2.5, 2.54, 2.61, 2.64, 2.66, 2.76, 2.94], "Cu": [2.59, 2.68, 3.24]}, "guest_Voronoi_volume_A3": 13.7, "largest_move_of_the_host_A": 0.67, "segregation_energy_eV": -0.16}}, {"form": "in place of Cu, 3.0 Å from the plane", "such_places_per_nm2": 0.93, "r²SCAN": {"site_without_the_guest": {"neighbours": "6 Al at a mean 2.54 Å and 3 Cu at a mean 2.46 Å", "Voronoi_volume_A3": 13.0}, "guest_off_that_site_A": 0.35, "guest_to_neighbours_A": {"Al": [2.39, 2.6, 2.62, 2.62, 2.63, 2.66], "Cu": [2.58, 2.7, 2.83]}, "guest_Voronoi_volume_A3": 14.3, "largest_move_of_the_host_A": 0.45, "segregation_energy_eV": -0.02}}], "lowest_form": {"segregation_energy_eV": {"r²SCAN": -1.38, "PBEsol": -1.21, "RPBE": -1.21}, "agreement": "The methods agree on the sign. In r²SCAN, PBEsol and RPBE the interface binds the guest. They span 0.17 eV, or 12% of the largest."}, "cohesion": {"method": "The cell is parted between its two materials by 13 Å of vacuum, with a dipole correction, and relaxed. The change in the work of separation is the guest's energy on the faces less that in its lowest form at the interface (Rice and Wang's measure), so a positive one strengthens it and a negative one embrittles it. This is ideal brittle parting, with no plasticity, and it matters only as far as the guest gathers there. r²SCAN relaxed 4 of the potential's forms on the faces. The two materials stay joined at the cell's second interface.", "lab_check": "This sort missed its lab check, of the sign of a guest's effect on adhesion. With the guest in the lowest form that counted on either face, r²SCAN (in some cases r²SCAN+rVV10) had the right sign in 12 of 13 cases where it lowers a measured adhesion, and in 6 of 11 where it raises one (3 of 11 before we found values on oxides' faces unsound, and stopped counting them). With the guest kept on the wire's face those were 9 of 13 and 9 of 11. Most of the measurements are loose, and a bare face can be far more reactive than a real one.", "doubts": ["Some of these results are doubtful; see the notes after them."], "with_the_guest_on_the_face_of_the_wire": {"form": "in place of Cu, 2.1 Å beneath the outermost plane of the face of CuAl2", "r²SCAN": {"site_without_the_guest": {"neighbours": "1 Cu at a mean 2.39 Å and 9 Al at a mean 2.60 Å", "Voronoi_volume_A3": 13.0}, "guest_off_that_site_A": 0.65, "guest_to_neighbours_A": {"Al": [2.62, 2.68, 2.7, 2.72, 2.72, 2.72, 2.75, 2.8, 2.83, 2.88, 3.1], "Cu": [2.78, 2.91]}, "guest_Voronoi_volume_A3": 14.7, "largest_move_of_the_host_A": 1.08, "change_in_work_function_eV": 0.1, "segregation_energy_eV": -2.0}, "change_in_work_of_separation_eV_per_guest": {"r²SCAN": -0.63, "PBEsol": -0.43, "RPBE": -0.36}, "at_this_coverage": {"r²SCAN": {"J_m2": -0.09, "percent_of_the_clean_work": -2.2}}, "agreement": "The methods agree on the sign. In r²SCAN, PBEsol and RPBE it lowers the work of this parting, which may not be the easiest. They span 0.27 eV, or 43% of the largest."}, "with_the_guest_on_the_face_of_the_other_material": "No form there counted, so there's no value, though that parting may be the easier one.", "notes_on_the_results": {"doubts": ["A form that counts on the faces moves three or more of the host's atoms by over 0.6 Å in this narrow cell, so its energy may depend on the coverage. ", "In r²SCAN, on the faces, the cell without the guest is magnetic, which may be an artefact.", "The clean CuAl2 parts more easily within itself, so this isn't where the joint would break, and its own atoms may also gain by staying on the other face.", "So its faces are metastable, and the value of a guest that disturbs them is unsure by up to about 1.5 eV."]}}, "structure": {"about": "The lowest form at the interface, relaxed in r²SCAN, in Å, from the guest outwards. The interface is normal to z.", "cell": [[6.001, 6.001, 0.0], [-12.001, 6.001, 0.0], [-0.927, -0.064, 23.993]], "atoms": "W 0.00 0.00 0.00; Al 2.47 0.34 -0.61; Al 0.23 2.51 -0.59; Al -0.37 -2.54 -0.31; Cu -2.21 -0.88 -1.06; Al 0.27 1.56 2.11; Cu -2.40 1.08 0.45; Al 1.16 -1.30 2.04; Al -1.60 -0.53 2.10; Cu 1.46 -1.66 -1.67; Al 0.32 0.39 -2.79; Cu -1.72 1.48 -1.85; Al 3.01 0.72 2.16; Al -0.77 -2.41 -3.10; Al -0.86 -3.25 2.25; Al -2.46 2.52 2.25; Al 2.96 2.97 -0.45; Al -2.73 -0.49 -3.37; Al 3.14 -3.09 -0.29; Al -4.24 0.71 -1.04; Ta -0.03 -0.07 4.47; Al 2.23 2.28 -3.14; Al -2.86 3.43 -0.48; Cu 1.33 -1.57 -4.16; Al 3.38 -0.57 -3.14; Al -0.70 3.47 -3.18; Cu 4.66 1.24 0.45; Al -4.39 0.41 2.09; Cu -4.67 -1.37 0.38; Al -0.42 4.38 2.12; Cu -1.61 1.53 -4.36; Al 3.90 -2.07 2.16; Al -3.62 -2.52 2.22; Al 1.98 -4.05 2.12; Al 0.96 -4.88 -0.70; Cu 4.40 1.50 -1.91; Al 4.96 -0.85 -0.89; Ta 1.96 1.93 4.42; Al 2.32 -3.63 -2.95; Cu -4.57 -1.64 -2.03; Ta -0.82 2.74 4.43; Ta 2.75 -0.87 4.43; Ta -2.04 -2.06 4.43; Ta -2.82 0.74 4.43; Ta 0.77 -2.87 4.43; Al -0.64 -0.56 -5.31; Al -3.68 2.46 -3.15; Al 2.12 0.60 -5.40; N 0.35 1.54 5.90; N -1.65 -0.45 5.90; N 1.15 -1.27 5.91; Cu 4.34 1.49 -4.30; Al 5.92 -0.07 2.19; Al -3.29 5.18 2.18; Al -2.58 -2.51 -5.43; Al -5.66 0.40 -3.29; Al 0.62 -3.73 -5.36; Al -5.98 2.68 -0.42; Al -5.31 3.21 2.18; Al 5.28 -2.52 -3.07; Ta 4.76 1.12 4.48; Al 0.20 2.60 -6.14; Ta -4.83 -1.26 4.46; Al -3.82 0.64 -5.47; Cu -4.74 -1.65 -4.46; N 3.14 0.73 5.91; Al 3.34 -2.51 -5.28; Al -2.58 5.42 -3.08; Ta -3.66 3.55 4.46; Ta 3.56 -3.68 4.45; N -0.85 -3.26 5.91; N -2.45 2.35 5.90; Al -6.71 -0.81 -0.88; Cu 1.26 -1.64 -6.58; Cu -1.85 1.14 -6.72; Al -2.67 3.43 -5.68; Al 6.39 0.52 -3.20; Cu 7.13 -1.20 0.35; Ta 5.54 -1.67 4.45; Ta -5.63 1.54 4.41; Ta -0.04 -0.07 7.34; N -0.44 4.35 5.90; N -3.65 -2.46 5.90; N -4.45 0.35 5.90; N 3.94 -2.07 5.91; N 1.95 -4.06 5.91; Al 5.32 -0.57 -5.36; Cu 4.28 -4.59 -4.30; Al -7.29 1.17 2.08; Cu 7.34 -1.46 -1.95; Ta 1.96 1.93 7.34; Ta -0.84 2.74 7.34; Cu -7.55 1.38 -1.83; Ta -2.04 -2.07 7.34; Ta 2.76 -0.87 7.35; Ta -2.85 0.74 7.34; Ta 0.76 -2.87 7.35; Cu -4.31 -1.31 -6.76; Al -5.65 2.45 -5.32; Cu 4.59 1.57 -6.65; Al 3.65 -0.83 -7.34; N 5.95 -0.06 5.92; Al -0.58 -0.51 -8.36; N -3.25 5.15 5.91; N -5.26 3.14 5.91; Al 1.48 1.35 -8.46; Cu 7.40 -1.48 -4.34; Ta 7.55 0.35 4.44; Al -6.67 -0.54 -5.71; Cu -8.81 0.17 -0.07; Ta 4.76 1.13 7.35; Ta -7.63 -0.47 4.42; Ta -4.84 -1.26 7.34; N 0.35 1.53 8.78; Ta -3.65 3.54 7.35; N -1.65 -0.47 8.79; Ta 3.56 -3.67 7.35; N 1.16 -1.27 8.80; Cu -0.99 1.98 -8.71; Al 0.05 -3.21 -8.47; Cu 1.75 -1.14 -8.82; Al -3.22 0.03 -8.50; Cu 4.49 -4.22 -6.69; Al -2.66 -2.59 -8.36; Ta 5.55 -1.67 7.36; N 3.15 0.73 8.80; Al -3.63 2.57 -8.26; Ta -5.64 1.53 7.35; N -7.24 1.13 5.90; N -0.85 -3.27 8.80; Al -1.47 4.30 -8.25; N -2.45 2.34 8.79; Al 2.89 -3.24 -8.44; Cu 0.87 3.83 -8.72; Cu 3.97 1.08 -8.82; N -0.45 4.34 8.79; N -3.65 -2.47 8.79; N -4.45 0.34 8.80; N 3.95 -2.07 8.81; N 1.96 -4.07 8.81; Cu 7.07 -1.73 -6.72; Al -5.75 0.45 -8.26; Ta -0.04 -0.08 10.23; Al 6.07 -0.05 -8.42; Al 5.63 -2.81 -8.46; Al 8.53 0.27 -6.20; Ta 7.56 0.33 7.35; Ta 1.96 1.92 10.23; Ta -7.64 -0.47 7.35; Ta -0.85 2.73 10.23; N 5.95 -0.07 8.81; Ta -2.04 -2.07 10.24; Ta -2.85 0.73 10.24; Ta 0.76 -2.87 10.25; Ta 2.76 -0.88 10.27; N -3.25 5.13 8.81; N -5.25 3.13 8.81; Cu 3.90 -5.38 -8.63; Ta 0.84 0.02 -10.88; Ta -1.14 -2.01 -10.81; Ta -1.91 0.76 -10.86; Ta 0.09 2.76 -10.90; Ta 1.66 -2.82 -10.87; Ta 4.76 1.12 10.25; Ta 3.69 -0.83 -10.75; Ta -4.84 -1.27 10.24; Ta 2.84 2.01 -10.88; Ta -3.64 3.53 10.27; N -7.25 1.13 8.81; Ta 3.56 -3.68 10.27; Ta -3.90 -1.23 -10.87; Ta -2.71 3.56 -10.79; N 0.36 1.53 11.64; N -1.65 -0.48 11.67; Ta 5.56 -1.68 10.27; Ta -5.64 1.53 10.27; Ta -4.71 1.56 -10.74; N 1.16 -1.27 11.71; Cu 8.21 -1.06 -8.64; N 3.15 0.72 11.71; N -0.86 -3.26 11.67; N -2.44 2.32 11.68; Ta 4.47 -3.64 -10.84; Ta 5.68 1.20 -10.87; N -0.43 4.33 11.68; N -3.64 -2.47 11.66; N -4.45 0.33 11.69; N 1.96 -4.07 11.69; N 3.96 -2.08 11.71; Ta -6.70 -0.43 -10.79; Ta 6.50 -1.62 -10.83; Ta 7.56 0.32 10.26; Ta -7.65 -0.47 10.27; N 5.95 -0.08 11.69; N -3.25 5.13 11.74; N -5.24 3.11 11.73; Ta 8.45 0.41 -10.82; N -7.23 1.11 11.73"}, "run_times": ["relaxations with the learned potential PET-MAD, which propose the guest's sites, 3 runs (96 to 198 atoms): 86 to 581 s each on 16 vCPUs (AMD EPYC).", "r²SCAN relaxation, 2 runs (96 atoms): 94 to 563 s each on 8 vCPUs (AMD EPYC, Intel Xeon).", "r²SCAN single point, with a search for lower electronic states, in the DFT code (96 atoms): 359 s on 8 vCPUs (AMD EPYC).", "r²SCAN single point, with a search for lower electronic states, in the DFT code (96 atoms): 302 s on 16 vCPUs (Intel Xeon).", "PBEsol stresses of the perfect crystal, for its lattice, in the DFT code (6 atoms): 51 s on 16 vCPUs (AMD EPYC).", "PBEsol single point, with a search for lower electronic states, in the DFT code, 2 runs (96 atoms): 186 to 622 s each on 8 vCPUs (Intel Xeon).", "RPBE stresses of the perfect crystal, for its lattice, in the DFT code (6 atoms): 49 s on 16 vCPUs (AMD EPYC).", "RPBE single point, with a search for lower electronic states, in the DFT code, 2 runs (96 atoms): 187 to 235 s each on 8 vCPUs (AMD EPYC).", "r²SCAN relaxation, 16 runs (198 atoms): 16 to 75 s each on one H100.", "r²SCAN single point, with a search for lower electronic states, in the DFT code, 10 runs (198 atoms): 50 to 466 s each on one H100.", "PBEsol single point, with a search for lower electronic states, in the DFT code, 5 runs (198 atoms): 36 to 85 s each on one H100.", "RPBE single point, with a search for lower electronic states, in the DFT code, 5 runs (198 atoms): 32 to 211 s each on one H100.", "r²SCAN relaxation, in which at least one calculation stopped for want of memory, 4 runs: 496 to 684 s each on 16 vCPUs (AMD EPYC, Intel Xeon).", "r²SCAN relaxation, 2 runs (198 atoms): 737 to 784 s each on 16 vCPUs (AMD EPYC, Intel Xeon)."]}